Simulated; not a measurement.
{"formula": "K2GeSe3", "space_group": "P-1", "property": "point defect", "of": {"defect": "Br on Se's site", "site": ["Se", "2i", 0.3708, 0.8132, 0.921]}, "method": {"name": "r²SCAN+rVV10 supercell at one k-point, searched from several starting structures in PBEsol, corrected for its size, and set against HSE06's band edges", "program": "VASP 6.6.1, with our DFT code for the band edges and the permittivity, and pydefect 0.10.1 for the correction", "known_error": "Twenty donors' levels were 0.15 eV from measured ones on average, but the seven deeper than 0.1 eV were 0.4 off and the worst 1.4; formation energies were 0.5 eV off for Schottky and Frenkel pairs, nearly all in halides, and a like calculation of neutral oxygen vacancies was 0.8 eV off."}, "notes": ["The remaining notes are on the crystal's structure and ground state.", "The gap in r²SCAN+rVV10 is typically 20 to 30% too narrow, by our tests."], "caution": "Some of these results are doubtful; see the notes after them.", "structure": {"cell": {"a": 6.811, "b": 7.371, "c": 8.497, "alpha": 74.47, "beta": 72.64, "gamma": 66.77}, "sites": [["K", "2i", 0.1004, 0.2023, 0.1176], ["K", "2i", 0.3563, 0.5368, 0.3146], ["Ge", "2i", 0.3594, 0.0596, 0.6872], ["Se", "2i", 0.1564, 0.3874, 0.716], ["Se", "2i", 0.2761, 0.9552, 0.4705], ["Se", "2i", 0.3708, 0.8132, 0.921]], "relaxed_in": "r²SCAN+rVV10", "starting_structure": "a calculated one from the Materials Project"}, "values": {"host_band_gap_eV": 2.67, "stable_charges": [1, 0, -1], "transition_levels": [{"charges": "+1/0", "above_valence_band_eV": 1.45, "below_conduction_band_eV": 1.22}, {"charges": "0/-1", "above_valence_band_eV": 1.64, "below_conduction_band_eV": 1.02}], "formation_energy_with_fermi_level_at_valence_band_top_eV": {"+1": -0.27, "0": 1.18, "-1": 2.82}, "formation_energy_with_fermi_level_in_mid_gap_eV": 1.07, "growth_for_these_energies": {"favours_the_defect": "most", "chemical_potentials_from_elements_at_0_K_eV": {"Br": -1.76, "Se": -0.5}, "in_equilibrium_with": ["solid K₄Ge₃Se₈ (structure by analogy)", "solid KBr from the Materials Project", "solid K₄Ge₂Se₅ (structure by analogy)"]}, "unpaired_electrons": {"+1": 0, "0": 1, "-1": 0}, "capture_of_a_carrier": {"charge_before": 0, "captures": "hole", "zero_phonon_line_eV": 1.45, "relaxation_energy_eV": 0.87, "mean_phonon_energy_meV": 17, "huang_rhys_factor": 52.2, "classical_barrier_to_nonradiative_capture_eV": 0.09, "emission_peak_if_radiative_eV": 0.57, "emission_width_at_300_K_eV": 0.51}}, "ground_state": {"method": "r²SCAN+rVV10", "program": "our DFT code", "energy_above_hull_meV_per_atom": 0, "magnetic_order": "none"}, "notes_on_the_results": {"notes": ["Charges from +1 to −1 were calculated, in a supercell of 48 atoms whose images lie 11.6 Å apart. There, at one mean-value k-point, away from Γ, VASP relaxed twelve defect structures with PBEsol, and then, with r²SCAN+rVV10, the best at each charge that the defect held. A relaxation stops, often at its first step in the second functional, once it is predicted to gain under 4 meV more in the first or 8 meV in the second, and that gain is counted. One that runs out of steps may have up to 50 meV left. The size correction (after Kumagai and Oba) uses a static permittivity of 6.7 to 8.1 by axis. Of three sites it is on the one that is lowest at a charge of +1, by 0.01 and 0.53 eV in PBEsol. Its other charges were started only there, and on another site its levels may differ.", "Aligned by the mean electrostatic potential, HSE06's valence-band top lies 0.32 eV below r²SCAN+rVV10's, and its conduction-band bottom 0.32 eV above r²SCAN+rVV10's, whose gap is 2.03 eV with the supercell's settings. Unless it is said below, a deep level stays put while those edges move, so its depth changes by that edge's shift.", "At a charge of +1, it has 1 Ge at 2.47 Å and 3 K at 3.39 to 3.46 Å, where Se had 1 Ge at 2.30 Å and 3 K at 3.30 to 3.37 Å. At a charge of 0, with one unpaired electron and 82% of the atoms' spin on one Ge, two Se and one Br, it has 1 Ge at 2.84 Å and 5 K at 3.23 to 3.46 Å, where Se had 1 Ge at 2.30 Å and 5 K at 3.30 to 3.48 Å, and lies 0.3 Å off the site. At a charge of −1, it has 5 K at 3.09 to 3.57 Å and 1 Ge at 3.11 Å, where Se had 1 Ge at 2.30 Å and 4 K at 3.30 to 3.48 Å, and lies 0.7 Å off the site.", "At a charge of 0 the defect can capture a hole from the valence-band top, which frees 1.45 eV. The atoms then move, by 5.8 amu^½ Å in mass-weighted distance, and give 0.87 eV to phonons, so the emission peaks at 0.57 eV. Of that relaxation, 0.15 eV is the correction for the cell's size, mostly for the ions' polarisation beyond it. The motion and its forces are only those within the cell. By the forces that set off that motion, the phonons' mean energy is 17 meV, and so the Huang–Rhys factor is 52. That makes the band 0.28 eV wide at half its height in the cold, and 0.51 eV at 300 K. The two states' parabolas cross 0.09 eV up, which is the classical barrier to capture without light. Any error in HSE06's gap passes into these energies. Stiff modes rule the phonons' mean energy, so the Huang–Rhys factor is a lower bound. The hole is taken from its band's edge, though by this method it first traps itself in this crystal, by 0.38 eV, which would lower the zero-phonon line by as much. In our tests in GaN, this method's emission peaks were 0.15 to 0.9 eV too low.", "Br₂ is taken as no richer than at 1000 K and 1 bar, and all else is at 0 K. With the Fermi level less than 0.27 eV above the valence-band top its energy is below zero, so it would form until it had pushed the Fermi level back.", "The charge 0 is stable by only 0.10 eV, which is within this method's error, so it may not be stable at all. Only the nearest neighbours are listed, so longer bonds may be left out. HSE06 often makes so wide a gap too narrow, by a few tenths of an eV or, in the widest, by over 2 eV, so levels may lie further from one edge or both than is given, and one just inside the true gap may be missed. The edges' error also passes into the formation energies of charged states, and of those with a shallow or localised carrier."]}, "run_times": {"this_property": ["Our DFT code, r²SCAN single point, 2 runs (12 atoms): 11 s (36 k-points) and 33 s (120 k-points) on 4 vCPUs (Intel Xeon 6975P-C).", "Our DFT code, r²SCAN single point with band energies, 2 runs (12 atoms): 13 s (60 k-points, bands at 4 k-points) and 25 s (36 k-points, bands at 106 k-points) on 4 vCPUs.", "Our DFT code, r²SCAN single point with band energies, 2 runs (12 atoms, 36 k-points): 9 s (bands at 45 k-points) and 24 s (bands at 53 k-points) on 16 vCPUs (AMD EPYC).", "Our DFT code, HSE06 single point with band energies (12 atoms, 36 k-points, bands at 3 k-points): 1.9 min on 32 vCPUs (AMD EPYC).", "Our DFT code, r²SCAN DFPT Γ-point phonons, permittivity and Born charges with their ground state (12 atoms, 48 k-points, further k-points of its own for the field's response): 46 s on 16 vCPUs (AMD EPYC).", "pydefect, finite-size charge corrections, 13 runs: 2 s each on 4 vCPUs (AMD EPYC), summing to 26 s.", "Its runs, timed or not, include those on the perfect crystal, and any on an element, but not those behind its hull of competing phases."]}}